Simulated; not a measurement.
{"formula": "FeCO3", "space_group": "R-3c", "property": "the electronic and static permittivities, Born charges and optical vibrations at Γ", "method": {"name": "the dielectric response, starting from the crystal as relaxed in r²SCAN0", "program": "our DFT code", "run_in": "PBEsol+U", "as_run": ["Perturbation theory here doesn't take r²SCAN0 with spin, so the crystal was relaxed again in PBEsol+U, with a U of 3.5 eV on Fe. Its cell is then 0.9% larger, and its gap on the k-mesh is 2.83 eV."], "in_general": "Perturbation theory gives the electronic permittivity and Born charges, without dispersion corrections. Where it can't take the ground state's functional, the crystal is relaxed in another. Harmonic vibrations give the ions' part. Against measurements, r²SCAN's electronic permittivity was typically 5% off (HSE06's 2%), at worst 31% high or 66% low, and the top frequency 3%. Across 120 crystals, r²SCAN's static permittivity was typically 4% off below 20, and 21% above. Our DFT code gives the electrons' response and force constants. A repeat uses VASP. Our own scripts take slopes where VASP gives only forces or Berry phases, impose symmetry and sum rules, find the modes, and apply Gonze and Lee's formulas.", "caveats": ["In our tests on other crystals, without a U, PBEsol's electronic permittivity was typically 10% above measurement, and more at narrow gaps."]}, "notes": ["Perturbation theory here doesn't take r²SCAN0 with spin, so the crystal was relaxed again in PBEsol+U, with a U of 3.5 eV on Fe. Its cell is then 0.9% larger, and its gap on the k-mesh is 2.83 eV. In our tests on other crystals, without a U, PBEsol's electronic permittivity was typically 10% above measurement, and more at narrow gaps.", "Our DFT code calculated the response to a field and the vibrations at Γ by perturbation theory in PBEsol+U, for the relaxed crystal, in its magnetic order and averaged over that order's domains."], "values": {"electronic_permittivity": 3.62, "static_permittivity": 8.4, "refractive_index": 1.903, "birefringence": 0.262, "lowest_optical_vibration_at_Γ_in_cm⁻¹": 178, "highest_vibration_at_Γ_without_the_longitudinal_shift_in_cm⁻¹": 1389, "highest_vibration_at_Γ_with_the_longitudinal_shift_in_cm⁻¹": 1540}, "structure": {"cell": {"a": 4.667, "c": 15.294}, "sites": [["Fe", "6b", 0, 0, 0], ["C", "6a", 0, 0, 0.25], ["O", "18e", 0.2731, 0, 0.25]], "relaxed_in": "r²SCAN0", "starting_structure": "a measured one from the Crystallography Open Database"}, "notes_on_the_results": {"notes": ["Electronic permittivity ε∞, with the ions held: 3.95 in the plane of a and b and 2.97 along c, with a mean of 3.62. Well below the gap and above the vibrations, the mean gives a refractive index of 1.903, and the birefringence is 0.262, with the lower index for a field along c.", "Born charges in e, as means over directions: Fe +2.47, C +2.41 (principal values +0.32, +3.45 and +3.45), O −1.63 (principal values −2.73, −1.42 and −0.73).", "Static permittivity, with the ions free and the cell held: 9.05 in the plane of a and b and 7.01 along c, with a mean of 8.37. Of the 4.75 that the ions add to the mean, 1.49 comes from the vibration at 302 cm⁻¹ (kinetic energy 63% O and 31% Fe), 1.04 from that at 178 cm⁻¹ (58% O and 36% Fe) and 0.89 from that at 209 cm⁻¹ (65% Fe and 35% O). The polar vibrations' mean frequency, weighted by what each adds and taken over inverse squares, is 237 cm⁻¹.", "Optical vibrations at Γ, without the longitudinal shift, run from 178 to 1389 cm⁻¹, and number 27. The lowest one's kinetic energy is 58% O and 36% Fe, and the highest one's 74% C and 26% O. With the field that a long polar wave brings, the highest frequency in any direction is 1540 cm⁻¹."]}, "run_times": {"this_calculation": ["Our DFT code, PBEsol+U single point, 4 runs (20 atoms, spin-polarised): from 10 s (36 k-points, light settings) to 27 s (48 k-points) on 4 vCPUs (AMD EPYC), summing to 62 s.", "Our DFT code, PBEsol+U single point, 2 runs (spin-polarised): 10 s (10 atoms, 400 k-points) and 29 s (20 atoms, 200 k-points) on 16 vCPUs (AMD EPYC).", "Our DFT code, PBEsol+U search for the lowest filling of the orbitals, 2 runs (20 atoms, 12 k-points, spin-polarised, light settings): 8 to 21 s each on 4 vCPUs (AMD EPYC).", "Our DFT code, PBEsol+U relaxation (20 atoms, 48 k-points, spin-polarised, 8 steps): 81 s on 16 vCPUs (Intel Xeon).", "Our DFT code, PBEsol+U single point with band energies, 3 runs (10 atoms, 400 k-points, spin-polarised): from 10 s (bands at 17 k-points) to 20 s (bands at 327 k-points) on 16 vCPUs (AMD EPYC), summing to 43 s.", "Our DFT code, PBEsol+U DFPT Γ-point phonons, permittivity and Born charges with their ground state (10 atoms, 144 k-points, spin-polarised): 3.6 min on 16 vCPUs (AMD EPYC).", "Together these used 1.8 vCPU-hours."]}}